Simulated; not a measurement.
{"formula": "MgTi5N6", "space_group": "C2/m", "property": "plasma frequency and Fermi velocity", "method": {"name": "r²SCAN", "program": "The DFT code and BoltzTraP2 26.3.1", "known_error": "In our tests on 28 metals, its plasma frequencies missed the measured ones by 13% in the median and were mostly too high, most of all in the magnets Fe and FeSn, at 1.7 and 2.6 times the measured."}, "notes": ["BoltzTraP2 interpolated the bands from 553 irreducible k-points. The sums over the Fermi surface are at 300 K, without spin–orbit coupling. The plasma frequency is Drude's, unscreened. All electrons are taken to have one mean free path λ, which isn't calculated. Correlations that make electrons heavier are left out."], "structure": {"cell": {"a": 5.19, "b": 8.975, "c": 5.194, "beta": 109.62}, "sites": [["Mg", "2a", 0, 0, 0], ["Ti", "2d", 0, 0.5, 0.5], ["Ti", "4g", 0, 0.3345, 0], ["Ti", "4h", 0, 0.1631, 0.5], ["N", "4i", 0.2512, 0, 0.7516], ["N", "8j", 0.2479, 0.3323, 0.7457]], "relaxed_in": "r²SCAN", "starting_structure": "a calculated one from the Alexandria database"}, "values": {"plasma_frequency_eV": 4.91, "rms_fermi_velocity_1e5_m_per_s": 5.1, "resistivity_times_mean_free_path_1e-16_ohm_m2": 11.2, "lowest_plasma_frequency_eV": 3.92, "highest_plasma_frequency_eV": 5.73, "resistivity_times_mean_free_path_along_best_axis_1e-16_ohm_m2": 8.47, "resistivity_times_mean_free_path_along_worst_axis_1e-16_ohm_m2": 15.7}, "ground_state": {"method": "r²SCAN", "program": "dft", "energy_above_hull_meV_per_atom": 0, "magnetic_order": "none"}, "notes_on_the_results": {"notes": ["The plasma frequency is 5.73 eV at 27° from the normal to the ab plane, 4.90 along b and 3.92 at 27° from a, with a root mean square of 4.91.", "The resistivity times λ is 8.47 × 10⁻¹⁶ Ω m² at 25° from the normal to the ab plane, 11.5 along b and 15.7 at 25° from a, with a harmonic mean of 11.2."]}, "run_times": {"this_property": ["r²SCAN single point with band energies, 3 runs (12 atoms, 448 k-points): from 8 s (bands at 205 k-points) to 12 s (bands at 553 k-points) on 16 vCPUs (AMD EPYC), summing to 31 s.", "BoltzTraP2, band interpolation and Boltzmann transport, 2 runs (12 atoms, 5 bands): 6 s (205 irreducible k-points) and 7 s (553 irreducible k-points) on 4 vCPUs (Intel Xeon).", "Together these used 9.1 vCPU-minutes."]}}